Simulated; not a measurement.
{"formula": "SmDyNBrCl2", "space_group": "C2/m", "property": "effective masses", "method": {"name": "r²SCAN+rVV10 without spin–orbit coupling or phonons, as the bare bands' conductivity masses, averaged over each edge's carriers at 300 K", "program": "Our DFT code and BoltzTraP2 26.3.1", "known_error": "We have no test with 4f electrons in the core, and in our tests against HSE06 with spin–orbit coupling, r²SCAN's mean masses were 8% off for the electrons of 12 semiconductors and 13% off for the holes of nine, which were mostly too light."}, "notes": ["A carrier's mass is the harmonic mean over directions.", "The distance to the next band is the least at one k-point, among the states within 0.1 eV of the edge.", "Real 4f levels, which are left out, can lie within the gap, and then take the place of a band edge.", "Values are capped at 50 mₑ. A heavier mass is only rough, and the interpolation's noise can make it far too light.", "Coordinates of k are in the reciprocal axes of the conventional cell.", "The remaining notes are on the crystal's structure and ground state.", "Sm and Dy are calculated as trivalent, with their 4f electrons held in the core, so those moments and levels are left out. Their PAW files are pslibrary's, regenerated with an added f projector that was set by agreement with VASP.", "Sm's empty 4f level may really lie below the conduction band, and narrow the gap.", "The gap in r²SCAN+rVV10 is usually too narrow, unless a real 4f level lies inside it."], "caution": "The crystal's structure or ground state is in some doubt; see the notes after the results.", "structure": {"cell": {"a": 15.382, "b": 3.903, "c": 10.626, "beta": 117.94}, "sites": [["Sm", "4i", 0.1345, 0, 0.2874], ["Dy", "4i", 0.4096, 0, 0.0462], ["N", "4i", 0.4266, 0, 0.8485], ["Br", "4i", 0.3503, 0, 0.4815], ["Cl", "4i", 0.0603, 0, 0.7575], ["Cl", "4i", 0.2261, 0, 0.1087]], "relaxed_in": "r²SCAN+rVV10", "starting_structure": "a calculated one from the Open Quantum Materials Database"}, "values": {"electron_mass_mₑ": 1.7, "electron_masses_by_direction_mₑ": {"along b": 1.1, "at 11° from a": 1.5, "at 11° from the normal to the ab plane": 4.5}, "electron_density_of_states_mass_mₑ": 1.6, "effective_density_of_conduction_states_at_300_K_per_cm3": 5.3e+19, "conduction_bottom_at": "zone-boundary point k = (1, 0, 0)", "distance_to_the_next_conduction_band_eV": 1.42, "hole_mass_mₑ": 2.2, "hole_masses_by_direction_mₑ": {"along b": 0.74, "at 4° from c": "over 50", "at 4° from the normal to the bc plane": "over 50"}, "hole_density_of_states_mass_mₑ": 7.4, "effective_density_of_valence_states_at_300_K_per_cm3": 5.1e+20, "valence_top_at": "zone-boundary point k = (0.5, 0.5, 0)", "distance_to_the_next_valence_band_eV": 0.49}, "ground_state": {"method": "r²SCAN+rVV10", "program": "our DFT code", "energy_above_hull_meV_per_atom": 0, "magnetic_order_without_4f_moments": "none"}, "notes_on_the_results": {"notes": ["Holes, whose edge lies at the zone-boundary point k = (0.5, 0.5, 0): 0.74 mₑ along b, 1600 at 4° from c and 3500 at 4° from the normal to the bc plane, with a harmonic mean of 2.20. Their density-of-states mass, with all bands and valleys, is 7.44 mₑ. At the edge's own wavevector, the next band lies 0.72 eV lower. Among the states within 0.1 eV of the edge, that vertical distance falls to about 0.49 eV.", "The remaining notes are on the crystal's structure and ground state.", "The crystal's strongest bonds, judged by their lengths, formed layers before its relaxation, and now form a three-dimensional network."]}, "run_times": {"this_property": ["Our DFT code, r²SCAN+rVV10 single point with band energies, 5 runs (12 atoms, 36 k-points): from 10 s (bands at 64 k-points) to 24 s (bands at 320 k-points) on 16 vCPUs (Intel Xeon), summing to 89 s.", "BoltzTraP2, band interpolation and Boltzmann transport (12 atoms, 2 bands, 573 irreducible k-points): 6 s on 4 vCPUs (AMD EPYC).", "Together these used 24 vCPU-minutes."]}}